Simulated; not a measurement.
{"formula": "ErMn4Al8", "space_group": "I4/mmm", "property": "electric field gradients and quadrupole couplings", "method": {"name": "r²SCAN", "program": "our DFT code", "known_error": "In our tests on 74 crystals, none a known magnet or with a U, 83 quadrupole couplings lay typically 10% from the measured ones, but small ones can be far off, and in four salts with nearly degenerate d orbitals Fe's Mössbauer splittings were mostly 1.6 to 3 times too large."}, "notes": ["The gradients are for atoms at rest. Vzz is the tensor's principal value of largest size. A coupling is the size of eQVzz/h, for the isotope's tabulated quadrupole moment Q (Stone, IAEA, INDC(NDS)-0833, 2021). A site's number counts its element's sites in the structure's order.", "The gradients are those of the magnetic state, whose order, uneven filling of the orbitals or slight distortion can give a site a gradient or an asymmetry that the structure's symmetry forbids. Where it makes a site's atoms differ, the largest is given. An NQR line leaves out the hyperfine field of that order, which would split it.", "In our tests on five metals of lanthanides with 4f in the core, each relaxed in both codes, our DFT code's and VASP's gradients at atoms other than the lanthanide and Pt differed by up to a quarter, and small ones and their asymmetries by more.", "Any hyperfine field from the 4f moments of Er is left out.", "The remaining notes are on the crystal's structure and ground state.", "Er is calculated as trivalent, with its 4f electrons held in the core, so their moment and levels are left out. Its PAW file is pslibrary's, regenerated with an added f projector that was set by agreement with VASP.", "A non-collinear magnetic order, of which none was calculated, may be lower.", "r²SCAN can give a metal moments that are too large, or that the real one lacks, and can choose the wrong order."], "caution": "Some of these results are doubtful; see the notes after them.", "values": {"sites": {"Er": {"Vzz_1e21_V_per_m2": null}, "Mn": {"Vzz_1e21_V_per_m2": -3.13, "asymmetry": 0.39, "isotope": "55Mn", "quadrupole_coupling_size_MHz": 25.0, "highest_NQR_line_MHz": 7.28}, "Al1": {"Vzz_1e21_V_per_m2": -2.26, "asymmetry": 0.2, "Vzz_axis": "at right angles to c", "isotope": "27Al", "quadrupole_coupling_size_MHz": 8.01, "highest_NQR_line_MHz": 2.38}, "Al2": {"Vzz_1e21_V_per_m2": 3.1, "asymmetry": 0.83, "Vzz_axis": "at right angles to c", "isotope": "27Al", "quadrupole_coupling_size_MHz": 11.0, "highest_NQR_line_MHz": 2.99}}}, "structure": {"cell": {"a": 8.864, "c": 5.077}, "sites": [["Er", "2a", 0, 0, 0], ["Mn", "8f", 0.25, 0.25, 0.25], ["Al", "8i", 0.3414, 0, 0], ["Al", "8j", 0.2795, 0.5, 0]], "relaxed_in": "r²SCAN", "starting_structure": "a calculated one from the Materials Project"}, "ground_state": {"method": "r²SCAN", "program": "our DFT code", "energy_above_hull_meV_per_atom": 0, "magnetic_order_without_4f_moments": "antiferromagnetic"}, "notes_on_the_results": {"notes": ["In 10²¹ V/m², Vzz comes out as +4.18 (asymmetry 0.00) at Er. That isn't given as a value, since the 4f electrons are frozen as a round shell, which leaves out their own gradient.", "By Löwdin's projections, Al1's p orbital along the axis of Vzz holds 0.87 electrons, and the two across it 0.71 each on average; Al2's p orbital along the axis of Vzz holds 0.68 electrons, and the two across it 0.86 each on average. These counts move charge from anions to cations, so they compare only between sites with like neighbours, and to about 0.03 electron. In our tests an imbalance of under 0.2 electron followed the gradient poorly.", "At Mn, a coarser mesh of k-points may change the gradient by up to a quarter, or by 0.04 × 10²¹ V/m² where it is small.", "Where the asymmetry is near 1, Vzz's sign and axis say little.", "The remaining notes are on the crystal's structure and ground state.", "Against the structure on which the magnetic orders were first compared, the lowest one's relaxation strains the crystal by up to 2.4% and shifts atoms by up to 0.04 Å."]}, "run_times": {"this_property": ["Our DFT code, r²SCAN single point with electric field gradients, 2 runs (26 atoms, spin-polarised): 24 s (250 k-points) and 28 s (128 k-points) on 16 vCPUs (AMD EPYC).", "Our DFT code, r²SCAN single point (26 atoms, 250 k-points, spin-polarised): 28 s on 16 vCPUs (AMD EPYC).", "Together these used 21 vCPU-minutes."]}}